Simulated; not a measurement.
{"formula": "MgNbCo2", "space_group": "Fm-3m", "property": "magnetocrystalline anisotropy and orbital moments", "method": {"name": "r²SCAN with spin–orbit coupling, in the projected form, by second variation, summed by tetrahedra", "program": "dft", "known_error": "On 20 ferromagnetic metals in our tests, given their measured structures and orders, it had the measured easy direction for 16 and the anisotropy constant within a factor of two for 10, but another order can reverse its sign. r²SCAN has no unique form for spins that can tilt. On 60 random magnets with small cells, in the DFT code but with smearing, older PAW data and coarser k-meshes, the spin–orbit part in its multicollinear form, which we trust less, differed from the projected form's by a median of 21%, and had the other sign for 6. In the projected form, second variation came within 10% of self-consistent runs for 56 of the 58 of those that had both."}, "notes": ["The anisotropy is for 0 K, and includes the dipolar energy. We haven't tested the orbital moments against measurements.", "The remaining notes are on the crystal's structure and ground state.", "r²SCAN puts the magnetic metals Cr, Fe and Co too low in energy beside many of their compounds, so one that has been made can seem unstable, most of all where that element is among its competing phases.", "r²SCAN can give a metal moments that are too large, or that the real one lacks, and can choose the wrong order."], "caution": "The crystal's structure or ground state is in some doubt; see the notes after the results.", "structure": {"cell": {"a": 6.064}, "sites": [["Mg", "4a", 0, 0, 0], ["Nb", "4b", 0.5, 0.5, 0.5], ["Co", "8c", 0.25, 0.25, 0.25]], "relaxed_in": "r²SCAN", "starting_structure": "a calculated one from the Alexandria database"}, "values": {"anisotropy_constant_MJ_per_m3": -0.82, "anisotropy_energy_meV_per_magnetic_atom": -0.14, "easy_plane_at_right_angles_to": "c", "direction_is_clear_of_the_k_point_error": true, "orbital_moments_μB": {"spins along c": {"Co": 0.053}, "spins along a": {"Co": 0.054}}}, "ground_state": {"method": "r²SCAN", "program": "dft", "energy_above_hull_meV_per_atom": 12, "magnetic_order": "antiferromagnetic"}, "notes_on_the_results": {"notes": ["In the calculated order, spins are opposed in 1/3 of the Co–Co pairs at 3.03 Å and in 2/3 at 4.29 Å. The real crystal's pattern can be another.", "Spin–orbit coupling is added to the collinear state by second variation. In r²SCAN the spin moments within atomic spheres are Co ±1.42 μB.", "The spins lie in the plane at right angles to c. Along c they cost 0.142 meV per magnetic atom more, so K = −0.82 MJ/m³, to within about 0.02 from the k-points and how they are summed. The order has less symmetry than the crystal, and this is for the domain whose spins are reversed by the shortest step along [011] and kept by that along [110].", "In meV per magnetic atom, the energy along a less that along c is made of −0.122 from spin–orbit coupling in second variation with smearing, +0.000 from removing the smearing and −0.020 from the dipolar fields between the atoms (without a sample's shape). Half the change in each element's spin–orbit energy is Mg +0.002, Nb −0.043, Co −0.077. That splits what two elements cause together equally between them, and would add up to the first part if second order were exact.", "Orbital moments are means over a site's atoms, projected on orthogonalised (Löwdin) atomic orbitals, in second variation, and positive where parallel to the atom's spin.", "The dipolar part is summed over the spin density of the run without spin–orbit coupling. It leaves out each atom's field on itself, taking an atom to be all the points that lie nearest to it. With touching spheres as the atoms, it would be −0.019 meV per magnetic atom, in place of −0.020.", "In its projected form, r²SCAN sees the spin density only along the direction that is being tested, so a tilt of the spins away from that direction has no exchange field.", "The finest k-mesh has 11,664 points. The directions' energies are summed on it by tetrahedra, which have no smearing but converge more slowly with the k-mesh. The density, the spin and orbital moments and the elements' shares have a Gaussian smearing of 0.1 eV. The PAW data and the cutoff, of 561 eV, are the defaults of the DFT code.", "The remaining notes are on the crystal's structure and ground state.", "In its magnetic order, a distortion strains the crystal by up to 2.2%, which is averaged out in the structure that is given."]}, "run_times": {"this_property": ["r²SCAN single point (8 atoms, 432 k-points, spin-polarised): 29 s on 4 vCPUs (Intel Xeon).", "NumPy and SciPy, dipolar sum over the spin density: 6 s on 4 vCPUs (Intel Xeon).", "r²SCAN single point with force-theorem magnetic anisotropy, continued from the converged state, 2 runs (8 atoms, 432 k-points, spin-polarised): 4.3 min (3,456-point k-mesh for the non-self-consistent bands) and 11 min (11,664-point k-mesh for the non-self-consistent bands) on 4 vCPUs (Intel Xeon).", "Together these used 62 vCPU-minutes."]}}